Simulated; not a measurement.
{"formula": "CaAu10Bi", "space_group": "Pmmm", "property": "plasma frequency and Fermi velocity", "method": {"name": "r²SCAN", "program": "The DFT code and BoltzTraP2 26.3.1", "known_error": "In our tests on 28 metals, its plasma frequencies missed the measured ones by 13% in the median and were mostly too high, most of all in the magnets Fe and FeSn, at 1.7 and 2.6 times the measured."}, "notes": ["BoltzTraP2 interpolated the bands from 2548 irreducible k-points. The sums over the Fermi surface are at 300 K, without spin–orbit coupling. The plasma frequency is Drude's, unscreened. All electrons are taken to have one mean free path λ, which isn't calculated. Correlations that make electrons heavier are left out."], "structure": {"cell": {"a": 4.611, "b": 5.597, "c": 9.641}, "sites": [["Ca", "1a", 0, 0, 0], ["Au", "1d", 0.5, 0, 0.5], ["Au", "1f", 0.5, 0.5, 0], ["Au", "2q", 0, 0, 0.3339], ["Au", "2r", 0, 0.5, 0.1675], ["Au", "4v", 0.5, 0.2468, 0.2455], ["Bi", "1g", 0, 0.5, 0.5]], "relaxed_in": "r²SCAN", "starting_structure": "a calculated one from the Alexandria database"}, "values": {"plasma_frequency_eV": 4.44, "rms_fermi_velocity_1e5_m_per_s": 6.7, "resistivity_times_mean_free_path_1e-16_ohm_m2": 17.9, "lowest_plasma_frequency_eV": 3.71, "highest_plasma_frequency_eV": 5.35, "resistivity_times_mean_free_path_along_best_axis_1e-16_ohm_m2": 13.3, "resistivity_times_mean_free_path_along_worst_axis_1e-16_ohm_m2": 24.0}, "ground_state": {"method": "r²SCAN", "program": "dft", "energy_above_hull_meV_per_atom": 47, "magnetic_order": "none"}, "notes_on_the_results": {"notes": ["The plasma frequency is 5.35 eV along a, 4.11 along b and 3.71 along c, with a root mean square of 4.44. On their own k-mesh, these sums have 0.35 states per eV and atom at the Fermi level.", "The resistivity times λ is 13.3 × 10⁻¹⁶ Ω m² along a, 19.6 along b and 24.0 along c, with a harmonic mean of 17.9."]}, "run_times": {"this_property": ["r²SCAN single point with band energies, 13 runs (12 atoms, 180 k-points): from 13 s (bands at 150 k-points) to 41 s (bands at 320 k-points) on 16 vCPUs, summing to 6.0 min.", "BoltzTraP2, band interpolation and Boltzmann transport, 5 runs (12 atoms, 6 bands): from 6 s (69 irreducible k-points) to 45 s (2,548 irreducible k-points) on 4 vCPUs (AMD EPYC), summing to 77 s.", "Together these used 1.7 vCPU-hours."]}}